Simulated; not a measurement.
{"formula": "Pd8SnBi2", "space_group": "Immm", "property": "Bader charges", "method": {"name": "r²SCAN, with Bader's analysis of the density", "program": "our DFT code", "known_error": "In our tests on over 100 crystals, our DFT code's and VASP's mean charges of an element differed by 0.01 e in the median, and by about 0.3 e at most, in perchlorates, where our DFT code's match a calculation with all the electrons."}, "notes": ["A Bader charge is not an oxidation state: in a salt it's usually smaller, and in an alloy it also counts how the atoms share the space.", "Our own script averages the atoms' charges, and gives any maximum of the density on a bond between two like atoms of a non-metal or metalloid to those atoms.", "Electrons between the atoms, as in an electride, count as an atom's unless the density has a maximum there.", "The values leave out spin–orbit coupling."], "values": {"mean_charges_e": {"Pd": -0.25, "Sn": 0.84, "Bi": 0.58}, "mean_basin_volumes_Å3": {"Pd": 17.1, "Sn": 15.6, "Bi": 21.4}}, "structure": {"cell": {"a": 3.99, "b": 8.04, "c": 12.165}, "sites": [["Pd", "4g", 0, 0.2429, 0], ["Pd", "4i", 0, 0, 0.1669], ["Pd", "8l", 0, 0.2506, 0.3357], ["Sn", "2b", 0, 0.5, 0.5], ["Bi", "4j", 0.5, 0, 0.3443]], "relaxed_in": "r²SCAN", "starting_structure": "a calculated one from the Alexandria database"}, "ground_state": {"method": "r²SCAN", "program": "our DFT code", "energy_above_hull_meV_per_atom": 28, "magnetic_order": "none"}, "run_times": {"this_property": ["Our DFT code, r²SCAN single point with Bader charges (11 atoms, 432 k-points): 22 s on 4 vCPUs (AMD EPYC)."]}}